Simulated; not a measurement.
{"formula": "YNiNpO6", "space_group": "P-31c", "property": "relaxed structure and formation energy", "method": {"name": "r²SCAN+U (U = 2.4 eV on Ni)", "program": "dft", "known_error": "On oxides and halides with a U in our tests, it missed measured formation enthalpies by 0.03 eV per atom and volumes by 1% on average."}, "notes": ["A learned potential took the relaxation's first steps, and DFT finished it. No distortion of lower symmetry was looked for, except any that an order of spins or orbitals brings, so the crystal may be unstable against one.", "The values with spin–orbit coupling rest on a further run, with no atom moved and the spins started along c. All the others leave it out. With Pa to Cm we haven't tested the coupling's effect on the formation energy against measurement, and it can differ much between functionals and between programs.", "The hull is built from a list of measured and predicted phases of these elements, in the same method. Most of those were relaxed by a learned potential and then loosely by DFT, which in a few left the potential's cell as it was.", "The energies of the metals with a U, and of O₂, F₂ and Cl₂, each have a shift that is fitted to measured formation enthalpies.", "Our list of phases has no other structure of this formula, so none was compared.", "Neptunium has no stable isotope, so this crystal is radioactive.", "In our tests on oxides of divalent Mn or Ni, the gap in r²SCAN with a U was mostly too narrow, by up to 1.8 eV.", "With spin–orbit coupling a gap in r²SCAN+U is usually too narrow, so it needn't be nearer the real one than the gap without.", "r²SCAN+U can choose the wrong magnetic order, or give one to a crystal that really has none."], "caution": "Some of these results are doubtful; see the notes after them.", "values": {"formation_energy_eV_per_atom": -2.761, "energy_above_hull_meV_per_atom": 32, "band_gap_eV": 0.9, "gap_is_direct": false, "least_direct_gap_eV": 0.92, "density_g_per_cm3": 6.76, "volume_Å3_per_atom": 13.11, "magnetic_order": "antiferromagnetic", "kind_of_order_is_decided_in_this_method": false, "net_moment_μB_per_formula_unit": 0.0, "formation_energy_with_spin_orbit_eV_per_atom": -2.807, "band_gap_with_spin_orbit_eV": 0.7, "dimensions_of_bonding": 3, "is_polar": false, "nearest_neighbours_Å": {"Np–O": 2.01, "Ni–O": 2.06, "Y–O": 2.28}, "neighbours": {"Y": "6 O at 2.28 Å [YO₆ octahedron]", "Ni": "6 O at 2.06 Å [NiO₆ octahedron, angles 83 to 93°]", "Np": "6 O at 2.01 Å [NpO₆ octahedron, angles 85 to 92°]", "O": "1 Np at 2.01 Å, 1 Ni at 2.06 Å and 1 Y at 2.28 Å"}, "shortest_distances_of_other_pairs_Å": {"Ni–Np": 3.03, "Y–Ni": 3.91, "Y–Np": 3.91}, "lowest_mixture_of_other_formulas": [{"formula": "NiNpO4", "space_group": "P2_1/c", "share_of_atoms": 0.556, "formation_energy_eV_per_atom": -2.489, "structure_is_from": "Alexandria"}, {"formula": "Y6NpO12", "space_group": "R-3", "share_of_atoms": 0.352, "formation_energy_eV_per_atom": -3.877, "structure_is_by_analogy": true}, {"formula": "O2", "share_of_atoms": 0.053}, {"formula": "Ni7O8", "space_group": "Fm-3m", "share_of_atoms": 0.04, "formation_energy_eV_per_atom": -1.166, "structure_is_from": "our own calculations"}], "energy_above_that_mixture_meV_per_atom": 32}, "structure": {"cell": {"a": 5.242, "c": 9.915}, "sites": [["Y", "2b", 0, 0, 0], ["Ni", "2c", "1/3", "2/3", 0.25], ["Np", "2d", "2/3", "1/3", 0.25], ["O", "12i", 0.0073, 0.3533, 0.6374]], "relaxed_in": "r²SCAN+U (U = 2.4 eV on Ni)", "before_relaxation": {"source": "a calculated one from the Alexandria database", "space_group": "P-31c", "cell": {"a": 5.3, "c": 9.974}, "sites": [["Y", "2b", 0, 0, 0], ["Ni", "2c", "1/3", "2/3", 0.25], ["Np", "2d", "2/3", "1/3", 0.25], ["O", "12i", 0.009, 0.354, 0.6373]]}}, "notes_on_the_results": {"notes": ["The lowest orders that were compared lie within 1 meV per magnetic atom of each other, so in this method the crystal would order only below about 10 K, if at all, unless other pairs of spins couple more strongly.", "Through its 6 O, Y shares corners with 6 Ni and 6 Np. Through its 6 O, Ni shares edges with 3 Np, and corners with 6 Y. Through its 6 O, Np shares edges with 3 Ni, and corners with 6 Y.", "The formation energy is relative to hcp Y (ferromagnetic in r²SCAN, unlike the real metal; the moments lower that metal by about 40 meV per Y atom), Ni's fitted energy, α-Np and O₂'s fitted energy.", "The magnetic order is undecided, since the lowest states are too close to rank with confidence.", "The gap depends on the order: in r²SCAN+U and on the same k-points, another state, with a net moment of 2.0 μB per formula unit, has a gap that is 0.07 eV narrower.", "Occupations of the d shells' natural orbitals, out of 1 for each spin, with U = 2.4 eV on Ni: Ni, majority 0.99 × 5 and minority 0.99 × 3, 0.16 × 2.", "The band gap is indirect, from M to A. The least direct gap lies at M."]}, "run_times": {"relaxation_and_ground_state": ["The learned potential PET-OMat, first guess at the structure, which DFT may not use (18 atoms): 15 s on 4 vCPUs (AMD EPYC).", "r²SCAN+U single point, 6 runs (18 atoms): from 21 s (75 k-points, light settings) to 50 s (96 k-points, spin-polarised, light settings) on 4 vCPUs (Intel Xeon), summing to 4.0 min.", "r²SCAN+U single point, 8 runs (spin-polarised): from 13 s (18 atoms, 196 k-points) to 56 s (18 atoms, 48 k-points) on 16 vCPUs, summing to 4.7 min.", "r²SCAN+U relaxation (18 atoms, 108 k-points, spin-polarised, 5 steps): 68 s on 16 vCPUs (Intel Xeon).", "r²SCAN+U single point with band energies, 2 runs (18 atoms, 196 k-points, spin-polarised): 20 s (bands at 9 k-points) and 34 s (bands at 73 k-points) on 16 vCPUs (AMD EPYC).", "r²SCAN+U single point with band energies (18 atoms, 75 k-points, bands at 10 k-points, spin-polarised): 1.7 min on 4 vCPUs (Intel Xeon).", "r²SCAN+U+SOC single point with band energies, 2 runs (18 atoms, 75 k-points): 70 s (bands at 10 k-points) and 4.2 min (with a search for the band edges over many further k-points) on 16 vCPUs (AMD EPYC).", "Together these used 3.6 vCPU-hours."]}}